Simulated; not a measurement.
{"formula": "CuInSnSe4", "space_group": "I-4", "property": "Mössbauer parameters", "of": {"nucleus": "119Sn"}, "method": {"name": "r²SCAN+rVV10", "program": "dft", "known_error": "In our tests its isomer shifts missed 27 measured ones by 0.12 mm/s on average, and its splittings were typically a quarter off, and too large for tin(II)."}, "notes": ["The parameters are for atoms at rest. Velocities are for the γ ray of 23.87 keV. The splitting has the sign of eQVzz, for the excited level's tabulated quadrupole moment Q of −132 mb (Stone, IAEA, INDC(NDS)-0833, 2021).", "The isomer shift is against CaSnO₃ or SnO₂, from the density at the nucleus by a straight line that is fitted to the measured shifts of 27 sites. How well it ranks similar crystals hasn't been tested.", "Spin–orbit coupling is left out, which can move the gradients at and beside In and Sn. In our tests it moved some heavy elements' by next to nothing, and Bi's in Bi₂Se₃ by over half.", "The remaining notes are on the crystal's structure and ground state.", "r²SCAN+rVV10 puts Cu's and Ag's filled d levels too high, so such a compound's gap is typically 0.6 to 1.1 eV too narrow, and can close."], "values": {"sites": {"Sn": {"isomer_shift_mm_per_s": 1.74, "quadrupole_splitting_mm_per_s": -0.06, "Vzz_1e21_V_per_m2": 0.72, "asymmetry": 0, "Vzz_axis": "along c"}}}, "structure": {"cell": {"a": 5.715, "c": 11.284}, "sites": [["Cu", "2a", 0, 0, 0], ["In", "2b", 0, 0, 0.5], ["Sn", "2c", 0, 0.5, 0.25], ["Se", "8g", 0.2154, 0.2548, 0.8693]], "relaxed_in": "r²SCAN+rVV10", "starting_structure": "a calculated one from the Materials Project"}, "ground_state": {"method": "r²SCAN+rVV10", "program": "dft", "energy_above_hull_meV_per_atom": 14, "magnetic_order": "none"}, "notes_on_the_results": {"notes": ["By Löwdin's projections, Sn's valence shell holds 1.30 s and 2.03 p electrons, of which the p orbital along the axis of Vzz holds 0.69 electrons, and the two across it 0.67 each on average. These counts move charge from anions to cations, so they compare only between sites with like neighbours, and to about 0.03 electron. In our tests an imbalance of under 0.2 electron followed the gradient poorly. In a few test crystals an s electron was worth about +3.6 mm/s of shift, and a p electron −0.4."]}, "run_times": {"this_property": ["r²SCAN+rVV10 single point with electric field gradients (7 atoms, 200 k-points): 33 s on 4 vCPUs (AMD EPYC).", "r²SCAN+rVV10 single point (7 atoms, 200 k-points): 39 s on 4 vCPUs (AMD EPYC).", "Together these used 4.8 vCPU-minutes."]}}